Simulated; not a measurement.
{"formula": "Sc3ZrSn2N2", "space_group": "P3m1", "property": "orbital make-up of the electronic states", "method": {"name": "r²SCAN, with Löwdin's projections of the states", "program": "our DFT code", "known_error": "In our tests on 61 crystals, our DFT code and VASP agreed within 0.05 eV on a centre and 1 point on a share nine times in ten, but another choice of orbitals often changes a share by 10 to 60% of itself, and typically moves a centre by 0.1 eV, or by 0.3 for an early metal's d and 0.7 for a metal's p."}, "notes": ["Our DFT code projects the states on free atoms' orbitals, made orthogonal by Löwdin's method, and our own script averages over energy, so counts and shares are approximate.", "A shell's centre is the mean energy of the middle 80% of its filled states, over all its element's atoms, and its marks are the means around their 10% and 90% points. Its count includes its share of the bonds, so a formally empty shell has one too.", "What a shell has below the lowest energy that is counted, as in the 2s bands of N, O and F, is left out, so its count can be short.", "Energies are from the Fermi level, and states are counted down to −12 eV, or −17 for Sn 5s. A shell may have gaps between its marks, so its centre is a mean and needn't be a level. Weight in a distant band can pull a mark far out, and the centre too.", "Densities of states are of both spins, and are converged to about 5%, except beside narrow peaks and in dips. Those at the Fermi level are averaged over about 0.1 eV, so beside a steep edge they take in its tail.", "The rest of the states lies in shells that aren't named, such as most elements' outer s, or in no orbital, as between the atoms. Most metals' empty p shells aren't projected on, so their neighbours' counts and shares take in part of that weight.", "The d shell of Sc is wide enough to take in part of the neighbours' states, so its weight in the filled states and at the Fermi level can be too high.", "These states are calculated without spin–orbit coupling, which would split Sn 5p."], "values": {"filled_shells": {"Sc 3d": {"electrons_per_atom": 1.7, "centre_eV": -2.69, "lower_mark_eV": -5.5, "upper_mark_eV": -0.3}, "Zr 4d": {"electrons_per_atom": 2.9, "centre_eV": -2.67, "lower_mark_eV": -5.8, "upper_mark_eV": -0.4}, "Sn 5s": {"electrons_per_atom": 1.5, "centre_eV": -7.57, "lower_mark_eV": -10.1, "upper_mark_eV": -3.5}, "Sn 5p": {"electrons_per_atom": 2.9, "centre_eV": -3.04, "lower_mark_eV": -7.2, "upper_mark_eV": -1.3}, "N 2p": {"electrons_per_atom": 4.2, "centre_eV": -4.53, "lower_mark_eV": -5.5, "upper_mark_eV": -3.5}}, "states_at_the_fermi_level_per_eV_per_atom": 0.37, "mean_states_per_eV_per_atom_in_ranges_from_the_fermi_level": {"−1.5 to 0 eV": 0.32, "−0.3 to 0 eV": 0.43, "0 to 0.3 eV": 0.29, "0 to 1.5 eV": 0.46}, "shares_at_the_fermi_level_percent": {"Sc 3d": 47, "Zr 4d": 28, "Sn 5p": 14, "N 2p": 3, "Sn 5s": 2, "the rest": 6}, "states_at_the_fermi_level_per_eV_per_atom_of_its_element": {"Sc 3d": 0.46, "Zr 4d": 0.83, "Sn 5s": 0.023, "Sn 5p": 0.21, "N 2p": 0.05}}, "structure": {"cell": {"a": 3.29, "c": 14.508}, "sites": [["Sc", "1a", 0, 0, 0], ["Sc", "1a", 0, 0, 0.3354], ["Sc", "1b", "1/3", "2/3", 0.4985], ["Zr", "1b", "1/3", "2/3", 0.832], ["Sn", "1a", 0, 0, 0.6647], ["Sn", "1b", "1/3", "2/3", 0.1681], ["N", "1c", "2/3", "1/3", 0.416], ["N", "1c", "2/3", "1/3", 0.9226]], "relaxed_in": "r²SCAN", "starting_structure": "a calculated one from the Open Quantum Materials Database"}, "ground_state": {"method": "r²SCAN", "program": "our DFT code", "energy_above_hull_meV_per_atom": 52, "magnetic_order": "none"}, "notes_on_the_results": {"notes": ["Within 1.5 eV of the Fermi level the density of states, per eV and atom and averaged over about 0.1 eV, is highest (0.67) at +1.25 eV. Within 1.5 eV of the Fermi level it is lowest (0.20) at −0.85 eV."]}, "run_times": {"this_property": ["Our DFT code, r²SCAN single point with density of states (8 atoms, 432 k-points, 2,645-point k-mesh for the density of states): 22 s on 16 vCPUs (AMD EPYC)."]}}